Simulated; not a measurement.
{"material": "amorphous SiO₂/largely crystalline HfO₂ with an oxide layer of 75% Al and 25% Eu", "family": "dipole layers between amorphous silica and largely crystalline hafnia", "design": {"dopant": "Eu", "codopant": "Al", "share": 75}, "added_cations_1e14_per_cm2": {"Al": 5.44, "Eu": 1.81}, "method": "Learned potentials made this structure. NEP89 quenched the two films, and PET-MAD relaxed them, and then, with every mass set to 25 u, melted the middle of the stack at 5000 K, held it at 3200 K for 4.5 ps, cooled it to 1400 K in 9 ps and then to 100 K, and relaxed it. r²SCAN in VASP at 420 eV (PAW, Γ point, dipole correction) then relaxed it for up to 12 steps, towards 0.12 eV/Å. Atoms tagged 0 stayed where the potentials put them, and those tagged 2 moved as one body. A threshold shift is the vacuum step of a blank, which is the same stack with a layer of HfO₂, less this stack's. The learned potential is poor for open 4f shells, so it melted Y in place of Eu, and only the DFT relaxation tells the two apart. There Eu is trivalent, with its 4f electrons held in the core, so their levels are left out of the gap. Our DFT code has no PAW file of Eu, Gd or Yb with 4f in the core, so VASP calculated these cells. The undoped ones are our DFT code's.", "check_against_measurements": "This method missed its check: for six elements, differences between mean shifts were 0.32 V off, where 0.25 was allowed and predicting no change gives 0.44. That supports a large change's direction, and not its size. The other quantities are unchecked. Measured with Al alone, in other stacks: +40 mV for each 10¹⁴/cm² (Suarez-Segovia et al., IEEE Electron Device Letters), and +0.12 V for 0.56 nm of its oxide (Zheng et al., IEEE Transactions on Electron Devices, 2022). No measured shift was compared for Eu.", "limits": "There is no silicon channel, gate metal or fixed charge, and the layer was put at the interface by hand. The potentials have no explicit long-range electrostatics. PET-MAD's energies favour large dipoles more than r²SCAN's do, so it probably exaggerates differences between layers. The slab's free faces can set its gap. The melt's height is fixed by an assumed volume for each oxide, which the added thickness mostly repeats.", "note": "This is one small glass. Its step scatters from glass to glass by 0.6 to 1.2 V, depending on the layer, so only the mean of many is a prediction. A state's shares are of its weight inside VASP's PAW spheres, and another division would give other shares.", "zero_of_the_shifts": "The blank only adds HfO₂ to HfO₂, which should shift nothing, yet its vacuum step lies 0.26 ± 0.05 V from that of the stack with no layer, for an unknown cause. So the zero of these shifts is unsure by about that much, and those from the blank were mostly more negative than the measured ones.", "threshold_shift_of_all_cells_V": {"mean": 0.061, "standard_error": 0.088, "cells": 125, "mean_from_the_stack_with_no_layer": 0.329}, "r2SCAN": {"vacuum_step_hafnia_less_silica_eV": -1.432, "slab_gap_eV": 3.816, "highest_filled_state_shares": {"Si": 0.0, "O": 0.92, "Hf": 0.06, "Eu": 0.02, "Al": 0.0}, "lowest_empty_state_shares": {"Si": 0.0, "O": 0.13, "Hf": 0.87, "Eu": 0.0, "Al": 0.0}, "threshold_shift_V": -0.347, "largest_force_left_eV_per_angstrom": 0.203, "dopants": {"Al": {"effective_coordination_number": 4.6, "oxygen_bond_angstrom": 1.841, "share_of_its_oxygens_on_Si": 0.17, "share_of_its_oxygens_on_Hf": 0.78}, "Eu": {"effective_coordination_number": 5.21, "oxygen_bond_angstrom": 2.28, "share_of_its_oxygens_on_Si": 0.1, "share_of_its_oxygens_on_Hf": 0.8}}, "Si_O_Si_bridges": 44, "oxygens_on_one_Si": 8, "O_O_bonds": 0}, "structure_from_the_learned_potentials": {"cell_angstrom": [10.5, 10.5, 29.0], "elements": "Si O O Si O O O O O O O O O O Si O O O O Si O Si O Si O O O Si O O Si O Si Si O O O O O Si O O Si Si Si Si Si O O O O O O Si Si O O O Si Si Si Si O O O O O O Si Si O O O O O Hf O O Hf Hf O O O Hf Hf O Hf O Hf O O Hf O O O O O O O O O O Hf Hf O Hf O Hf Hf Hf O O Hf O O O O O O O O Hf O O O O O O Hf O O Hf O Hf Hf O Hf O Hf Hf Hf O O O Eu O O O O O O Al O O O Al Al Al O O Al Eu O Al", "tags": "01100000110010110111111101010010011001101110101111100110110000110000011012222112121222122211122222122121112111112111221112112121122211112221212211111111111111111111", "positions_angstrom": [[5.218, 5.362, 8.15], [3.888, 6.219, 11.663], [8.225, 3.699, 9.491], [4.324, 3.213, 6.261], [1.137, 1.319, 6.077], [6.629, 0.207, 6.279], [0.399, 10.289, 8.231], [4.559, 6.758, 7.591], [2.666, 4.479, 10.158], [2.818, 0.744, 12.926], [2.836, 3.386, 5.619], [2.194, 7.564, 6.807], [0.61, 8.129, 10.233], [7.838, 1.337, 8.396], [1.723, 3.288, 9.549], [9.441, 6.008, 10.122], [4.456, 1.588, 6.39], [8.986, 9.4, 9.828], [5.387, 8.793, 10.348], [7.332, 2.457, 14.663], [5.56, 5.656, 9.713], [4.417, 9.805, 9.548], [3.784, 0.268, 10.625], [5.856, 2.952, 11.918], [0.028, 6.51, 5.658], [0.433, 2.571, 16.665], [10.154, 7.907, 7.812], [10.415, 6.888, 11.082], [5.563, 3.87, 5.385], [4.366, 4.037, 7.683], [3.189, 1.467, 11.521], [4.326, 9.26, 6.438], [7.028, 4.199, 6.087], [9.472, 4.682, 9.223], [5.825, 4.455, 18.041], [3.38, 8.829, 8.803], [7.637, 2.713, 6.295], [7.23, 9.637, 11.952], [7.382, 0.952, 15.234], [1.472, 2.885, 6.355], [4.294, 2.562, 11.92], [9.772, 10.065, 12.324], [5.834, 8.82, 11.888], [0.607, 7.782, 6.488], [2.552, 5.234, 11.643], [0.201, 0.11, 6.609], [8.643, 10.201, 11.222], [6.337, 7.188, 12.089], [1.189, 6.09, 11.615], [6.001, 4.578, 12.027], [4.63, 9.208, 12.924], [1.792, 2.91, 7.947], [9.182, 0.542, 6.298], [5.423, 5.894, 11.314], [7.761, 2.175, 9.774], [9.522, 5.233, 7.708], [6.31, 2.386, 10.46], [2.005, 2.053, 10.576], [10.381, 8.952, 9.044], [7.81, 1.194, 6.795], [5.103, 0.162, 6.831], [3.623, 8.076, 7.377], [0.206, 3.774, 9.708], [8.564, 1.278, 10.846], [5.194, 0.178, 8.439], [0.514, 9.245, 5.774], [6.644, 5.122, 7.382], [0.252, 3.848, 5.882], [9.777, 5.136, 6.121], [3.136, 9.736, 13.502], [2.506, 4.354, 12.968], [8.309, 4.967, 5.399], [5.145, 1.998, 18.62], [5.496, 8.438, 21.791], [5.497, 5.719, 21.606], [1.999, 6.974, 23.188], [1.998, 5.72, 21.606], [2.559, 6.843, 15.101], [8.777, 5.692, 19.379], [5.494, 1.718, 23.18], [4.137, 4.911, 16.21], [3.744, 0.425, 23.544], [3.96, 4.537, 19.919], [7.245, 9.556, 22.076], [0.246, 4.311, 22.094], [1.993, 3.193, 21.797], [2.881, 8.157, 16.359], [7.242, 2.866, 23.614], [8.993, 1.718, 23.182], [8.996, 3.197, 21.801], [8.805, 3.099, 14.723], [1.792, 1.078, 16.015], [7.001, 9.773, 19.892], [7.245, 8.12, 23.61], [1.989, 0.47, 21.593], [9.0, 5.725, 21.612], [8.992, 0.471, 21.593], [1.998, 8.44, 21.79], [1.981, 7.645, 18.243], [0.243, 2.865, 23.615], [5.494, 0.468, 21.592], [3.13, 9.927, 15.166], [3.746, 4.308, 22.086], [2.033, 0.534, 19.515], [0.151, 4.789, 19.978], [6.116, 8.059, 18.181], [3.747, 8.122, 23.609], [2.631, 6.14, 19.453], [6.047, 5.356, 16.032], [0.59, 3.406, 18.558], [4.474, 6.911, 19.28], [0.362, 9.71, 19.893], [5.496, 6.972, 23.189], [9.09, 10.133, 17.721], [2.159, 4.766, 18.054], [7.21, 6.712, 17.086], [7.242, 0.424, 23.549], [3.749, 5.677, 23.561], [3.062, 2.603, 16.079], [7.362, 6.04, 14.525], [1.759, 10.304, 17.593], [3.747, 9.557, 22.072], [7.234, 4.338, 19.962], [4.726, 7.664, 16.77], [7.247, 5.677, 23.566], [9.284, 4.387, 17.748], [8.997, 8.443, 21.798], [7.112, 1.769, 20.139], [8.706, 0.733, 19.495], [5.496, 3.192, 21.795], [0.254, 5.678, 23.569], [1.992, 1.718, 23.181], [6.7, 2.362, 13.144], [3.9, 3.485, 17.763], [0.006, 9.27, 13.947], [9.616, 7.187, 18.323], [0.248, 9.559, 22.074], [0.241, 0.424, 23.55], [8.999, 6.975, 23.195], [0.164, 8.838, 18.004], [7.245, 4.311, 22.092], [3.869, 10.256, 19.86], [3.744, 2.866, 23.61], [0.251, 8.121, 23.608], [2.243, 4.756, 15.041], [2.394, 2.311, 18.741], [7.046, 6.789, 19.615], [6.406, 9.805, 17.372], [1.843, 8.827, 13.208], [0.402, 8.413, 16.042], [7.896, 1.881, 17.855], [9.712, 3.7, 16.028], [8.738, 8.283, 14.464], [0.058, 5.132, 15.48], [10.484, 1.787, 19.543], [5.652, 5.548, 19.737], [5.628, 0.617, 19.791], [7.969, 7.154, 13.306], [9.43, 7.246, 12.306], [6.425, 3.485, 15.561], [7.635, 0.404, 16.831], [9.201, 6.773, 16.007], [0.453, 0.484, 14.762], [6.726, 2.931, 18.796]]}, "structure_after_r2SCAN": {"cell_angstrom": [10.5, 10.5, 29.0], "elements": "Si O O Si O O O O O O O O O O Si O O O O Si O Si O Si O O O Si O O Si O Si Si O O O O O Si O O Si Si Si Si Si O O O O O O Si Si O O O Si Si Si Si O O O O O O Si Si O O O O O Hf O O Hf Hf O O O Hf Hf O Hf O Hf O O Hf O O O O O O O O O O Hf Hf O Hf O Hf Hf Hf O O Hf O O O O O O O O Hf O O O O O O Hf O O Hf O Hf Hf O Hf O Hf Hf Hf O O O Eu O O O O O O Al O O O Al Al Al O O Al Eu O Al", "tags": "01100000110010110111111101010010011001101110101111100110110000110000011012222112121222122211122222122121112111112111221112112121122211112221212211111111111111111111", "positions_angstrom": [[5.218, 5.362, 8.15], [3.977, 6.187, 11.638], [8.274, 3.702, 9.505], [4.324, 3.213, 6.261], [1.137, 1.319, 6.077], [6.629, 0.207, 6.279], [0.399, 10.289, 8.231], [4.559, 6.758, 7.591], [2.759, 4.47, 10.06], [2.859, 0.672, 12.893], [2.836, 3.386, 5.619], [2.194, 7.564, 6.807], [0.676, 8.149, 10.196], [7.838, 1.337, 8.396], [1.76, 3.288, 9.532], [9.495, 6.029, 10.122], [4.456, 1.588, 6.39], [8.994, 9.379, 9.82], [5.481, 8.774, 10.252], [7.452, 2.181, 14.509], [5.614, 5.617, 9.702], [4.442, 9.782, 9.532], [3.794, 0.213, 10.624], [5.9, 2.877, 11.868], [0.028, 6.51, 5.658], [0.791, 2.449, 16.304], [10.154, 7.907, 7.812], [10.529, 6.889, 11.035], [5.563, 3.87, 5.385], [4.366, 4.037, 7.683], [3.211, 1.435, 11.498], [4.326, 9.26, 6.438], [7.028, 4.199, 6.087], [9.51, 4.695, 9.228], [6.182, 4.234, 17.784], [3.38, 8.829, 8.803], [7.637, 2.713, 6.295], [7.312, 9.59, 11.917], [7.378, 0.67, 15.073], [1.472, 2.885, 6.355], [4.347, 2.488, 11.899], [9.859, 10.054, 12.274], [5.933, 8.766, 11.784], [0.607, 7.782, 6.488], [2.646, 5.205, 11.548], [0.201, 0.11, 6.609], [8.702, 10.209, 11.207], [6.443, 7.136, 12.001], [1.304, 6.08, 11.518], [6.044, 4.505, 12.025], [4.712, 9.127, 12.785], [1.792, 2.91, 7.947], [9.182, 0.542, 6.298], [5.504, 5.83, 11.298], [7.797, 2.179, 9.759], [9.522, 5.233, 7.708], [6.322, 2.375, 10.385], [2.042, 2.052, 10.559], [10.381, 8.952, 9.044], [7.81, 1.194, 6.795], [5.103, 0.162, 6.831], [3.623, 8.076, 7.377], [0.258, 3.807, 9.716], [8.596, 1.282, 10.834], [5.194, 0.178, 8.439], [0.514, 9.245, 5.774], [6.644, 5.122, 7.382], [0.252, 3.848, 5.882], [9.777, 5.136, 6.121], [3.218, 9.617, 13.333], [2.583, 4.24, 12.799], [8.309, 4.967, 5.399], [5.47, 1.812, 18.334], [5.863, 8.104, 21.442], [5.864, 5.385, 21.258], [2.367, 6.639, 22.84], [2.366, 5.386, 21.258], [2.868, 6.682, 14.949], [9.115, 5.393, 19.121], [5.861, 1.384, 22.831], [4.428, 4.79, 16.032], [4.112, 0.091, 23.196], [4.276, 4.248, 19.582], [7.612, 9.221, 21.728], [0.614, 3.976, 21.746], [2.361, 2.859, 21.449], [3.108, 8.035, 16.188], [7.61, 2.531, 23.266], [9.36, 1.384, 22.834], [9.363, 2.862, 21.453], [8.96, 2.724, 14.537], [2.114, 0.878, 15.794], [7.477, 9.348, 19.664], [7.612, 7.785, 23.262], [2.357, 0.135, 21.245], [9.367, 5.39, 21.264], [9.36, 0.137, 21.245], [2.365, 8.106, 21.442], [2.212, 7.362, 18.016], [0.611, 2.53, 23.267], [5.862, 0.133, 21.244], [3.322, 9.77, 14.983], [4.113, 3.974, 21.738], [2.367, 0.241, 19.19], [0.532, 4.491, 19.651], [6.356, 7.87, 18.08], [4.115, 7.787, 23.261], [2.926, 5.836, 19.144], [6.309, 5.156, 15.828], [0.916, 3.127, 18.22], [4.784, 6.629, 19.009], [0.681, 9.435, 19.576], [5.864, 6.637, 22.841], [9.241, 9.781, 17.437], [2.464, 4.48, 17.738], [7.342, 6.646, 16.819], [7.61, 0.089, 23.201], [4.116, 5.342, 23.213], [3.438, 2.372, 15.785], [7.549, 5.876, 14.295], [2.041, 9.984, 17.301], [4.114, 9.222, 21.724], [7.621, 4.001, 19.656], [4.943, 7.762, 16.685], [7.614, 5.342, 23.218], [9.575, 4.139, 17.467], [9.364, 8.108, 21.45], [7.446, 1.396, 19.78], [9.061, 0.43, 19.192], [5.864, 2.858, 21.446], [0.621, 5.343, 23.221], [2.36, 1.384, 22.833], [6.779, 2.192, 13.013], [4.253, 3.216, 17.453], [0.098, 9.139, 13.825], [9.886, 6.918, 18.094], [0.615, 9.224, 21.726], [0.608, 0.089, 23.201], [9.366, 6.641, 22.846], [0.397, 8.564, 17.739], [7.613, 3.976, 21.743], [4.203, 9.941, 19.503], [4.111, 2.531, 23.262], [0.618, 7.787, 23.26], [2.42, 4.56, 14.92], [2.708, 1.986, 18.332], [7.365, 6.456, 19.313], [6.444, 9.893, 17.567], [1.93, 8.713, 13.03], [0.606, 8.162, 15.791], [8.278, 1.662, 17.539], [9.922, 3.429, 15.74], [8.785, 8.252, 14.384], [0.183, 4.889, 15.152], [10.841, 1.48, 19.176], [5.97, 5.253, 19.414], [5.991, 0.247, 19.309], [8.068, 7.133, 13.194], [9.599, 7.262, 12.302], [6.622, 3.264, 15.408], [7.763, 0.172, 16.663], [9.401, 6.555, 15.782], [0.667, 0.273, 14.694], [7.081, 2.652, 18.502]]}, "run_times": ["melt and quench of 2 cells with the learned potential PET-MAD, 64 runs (164 atoms): 3,118 to 6,490 s each on 4 vCPUs (AMD EPYC).", "r²SCAN relaxation in VASP, 128 runs (164 atoms): 824 to 10,440 s each on 16 vCPUs (AMD EPYC, Intel Xeon).", "HSE06 single point in VASP, 4 runs (164 atoms): 1,146 to 2,116 s each on 16 vCPUs (AMD EPYC)."]}